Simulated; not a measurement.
{"formula": "TiPd", "space_group": "Pmma", "property": "magnetic order and moments", "units": {"net spin moment": "μB per formula unit", "spin moment of Ti": "μB"}, "notes": ["An atom's calculated moment is the spin within a sphere whose radius is about 0.4 of its shortest bond. That isn't what is measured: in an ionic crystal it leaves out part of the ion's spin, a tenth in one test. So no difference from a measured moment is worked out.", "A ground state's magnetic order is among collinear orders.", "A ground state's net spin moment is of the spins alone.", "A ground state's spin moment of Ti is of the spin within an atomic sphere.", "A hybrid's magnetic order is among a few collinear orders from r²SCAN's search.", "The starting structure is a calculated one from the Materials Project, with 4 atoms in the primitive cell.", "Each ground state has the lowest of a few collinear magnetic orders, which needn't be the real crystal's.", "A method without structure_from relaxed the crystal itself. Its time sums all of its runs on this crystal, with any search of magnetic orders. A method with structure_from starts from that ground state, whose runs its time leaves out, and so does one with relaxed_again_from, which then relaxes the crystal by its own method. Runs on elements and free atoms, which many crystals share, are mostly left out too. Machines differ, so like runs' times can differ severalfold. K-points are counted before symmetry."], "calculated": {"the local density approximation": [{"method": "LDA", "program": "our DFT code", "values": {"magnetic order": "none", "net spin moment": 0.0, "spin moment of Ti": 0.0}, "vCPU_hours": 0.23, "longest_run": "Our DFT code, LDA single point (8 atoms, 294 k-points, spin-polarised, light settings): 13 s on 4 vCPUs (Intel Xeon)"}], "GGAs": [{"method": "AM05", "program": "VASP 6.6.1", "values": {"magnetic order": "none", "net spin moment": 0.0, "spin moment of Ti": 0.0}}, {"method": "BLYP", "program": "our DFT code", "values": {"magnetic order": "none", "net spin moment": 0.0, "spin moment of Ti": 0.0}, "vCPU_hours": 0.38, "longest_run": "Our DFT code, BLYP relaxation (4 atoms, 3,024 k-points, 5 steps): 27 s on 16 vCPUs (AMD EPYC)"}, {"method": "PBE", "program": "VASP 6.6.1", "values": {"magnetic order": "none", "net spin moment": 0.0, "spin moment of Ti": 0.0}}, {"method": "PBE", "program": "our DFT code", "values": {"magnetic order": "none", "net spin moment": 0.0, "spin moment of Ti": 0.0}, "vCPU_hours": 0.35, "longest_run": "Our DFT code, PBE relaxation (4 atoms, 3,366 k-points, 5 steps): 26 s on 16 vCPUs (Intel Xeon)"}, {"method": "PBEsol", "program": "our DFT code", "values": {"magnetic order": "none", "net spin moment": 0.0, "spin moment of Ti": 0.0}, "vCPU_hours": 0.33, "longest_run": "Our DFT code, PBEsol single point (8 atoms, 264 k-points, spin-polarised, light settings): 25 s on 4 vCPUs (Intel Xeon)"}, {"method": "PBEsol", "program": "VASP 6.6.1", "values": {"magnetic order": "none", "net spin moment": 0.0, "spin moment of Ti": 0.0}}, {"method": "revPBE", "program": "our DFT code", "values": {"magnetic order": "none", "net spin moment": 0.0, "spin moment of Ti": 0.0}, "vCPU_hours": 0.3, "longest_run": "Our DFT code, revPBE single point (8 atoms, 252 k-points, spin-polarised, light settings): 23 s on 4 vCPUs (Intel Xeon)"}, {"method": "RPBE", "program": "our DFT code", "values": {"magnetic order": "none", "net spin moment": 0.0, "spin moment of Ti": 0.0}, "vCPU_hours": 0.22, "longest_run": "Our DFT code, RPBE single point with band energies (4 atoms, 672 k-points, bands at 525 k-points): 24 s on 4 vCPUs (Intel Xeon)"}], "GGAs with dispersion forces": [{"method": "BEEF-vdW", "program": "VASP 6.6.1", "values": {"magnetic order": "none", "net spin moment": 0.0, "spin moment of Ti": 0.0}}, {"method": "optB86b-vdW", "program": "VASP 6.6.1", "values": {"magnetic order": "none", "net spin moment": 0.0, "spin moment of Ti": 0.0}}, {"method": "optB88-vdW", "program": "VASP 6.6.1", "values": {"magnetic order": "none", "net spin moment": 0.0, "spin moment of Ti": 0.0}}, {"method": "PBE+D3", "program": "our DFT code", "values": {"magnetic order": "none", "net spin moment": 0.0, "spin moment of Ti": 0.0}, "vCPU_hours": 0.27, "longest_run": "Our DFT code, PBE+D3 single point (4 atoms, 540 k-points, spin-polarised, light settings): 21 s on 4 vCPUs (Intel Xeon)"}, {"method": "rev-vdW-DF2", "program": "VASP 6.6.1", "values": {"magnetic order": "none", "net spin moment": 0.0, "spin moment of Ti": 0.0}}, {"method": "revPBE+D3", "program": "our DFT code", "values": {"magnetic order": "none", "net spin moment": 0.0, "spin moment of Ti": 0.0}, "vCPU_hours": 0.2, "longest_run": "Our DFT code, revPBE+D3 single point (4 atoms, 540 k-points, spin-polarised, light settings): 14 s on 4 vCPUs (Intel Xeon)"}, {"method": "rVV10", "program": "VASP 6.6.1", "values": {"magnetic order": "none", "net spin moment": 0.0, "spin moment of Ti": 0.0}}, {"method": "vdW-DF-cx", "program": "VASP 6.6.1", "values": {"magnetic order": "none", "net spin moment": 0.0, "spin moment of Ti": 0.0}}, {"method": "vdW-DF2", "program": "VASP 6.6.1", "values": {"magnetic order": "none", "net spin moment": 0.0, "spin moment of Ti": 0.0}}, {"method": "vdW-DF3-opt2", "program": "VASP 6.6.1", "values": {"magnetic order": "none", "net spin moment": 0.0, "spin moment of Ti": 0.0}}], "meta-GGAs": [{"method": "LAK", "program": "VASP 6.6.1", "qualified_as": {"net spin moment": "in its own antiferromagnetic order"}, "values": {"magnetic order": "antiferromagnetic", "net spin moment": 0.0, "spin moment of Ti": 0.79}}, {"method": "MS2", "program": "VASP 6.6.1", "values": {"magnetic order": "none", "net spin moment": 0.0, "spin moment of Ti": 0.0}}, {"method": "OFR2", "program": "VASP 6.6.1", "values": {"magnetic order": "none", "net spin moment": 0.0, "spin moment of Ti": 0.0}}, {"method": "revTPSS", "program": "VASP 6.6.1", "values": {"magnetic order": "none", "net spin moment": 0.0, "spin moment of Ti": 0.0}}, {"method": "r²SCAN", "program": "our DFT code", "qualified_as": {"magnetic order": "undecided", "net spin moment": "in its own antiferromagnetic order"}, "values": {"magnetic order": "antiferromagnetic", "net spin moment": 0.0, "spin moment of Ti": 0.7}, "vCPU_hours": 1.2, "H100_GPU_hours": 0.0033, "longest_run": "Our DFT code, r²SCAN single point (16 atoms, 128 k-points, spin-polarised, light settings): 56 s on 4 vCPUs (Intel Xeon Platinum 8488C)"}, {"method": "r²SCAN", "program": "VASP 6.6.1", "qualified_as": {"magnetic order": "undecided", "net spin moment": "in its own antiferromagnetic order"}, "values": {"magnetic order": "antiferromagnetic", "net spin moment": 0.0, "spin moment of Ti": 0.71}}, {"method": "r²SCAN", "program": "ABINIT 10.8.3", "qualified_as": {"net spin moment": "in its own antiferromagnetic order"}, "caution": "Some of these results are doubtful; see the notes after them.", "values": {"magnetic order": "antiferromagnetic", "net spin moment": 0.0, "spin moment of Ti": 0.69}, "notes_on_the_results": {"notes": ["Its relaxed structure has space group Cmmm.", "The order that is lowest in the list ends 24 meV per Ti above this one. It seems to lack the change of structure that this one has. So that difference may be no coupling of the spins, and the pattern of the opposed spins is in doubt."]}}, {"method": "r²SCAN+D3", "program": "our DFT code", "qualified_as": {"magnetic order": "undecided", "net spin moment": "in its own antiferromagnetic order"}, "values": {"magnetic order": "antiferromagnetic", "net spin moment": 0.0, "spin moment of Ti": 0.67}, "vCPU_hours": 3.5, "longest_run": "Our DFT code, r²SCAN+D3 single point (16 atoms, 880 k-points, spin-polarised): 4.1 min on 16 vCPUs (Intel Xeon)"}, {"method": "r²SCAN+D4", "program": "our DFT code", "qualified_as": {"magnetic order": "undecided", "net spin moment": "in its own antiferromagnetic order"}, "values": {"magnetic order": "antiferromagnetic", "net spin moment": 0.0, "spin moment of Ti": 0.7}, "vCPU_hours": 2.2, "longest_run": "Our DFT code, r²SCAN+D4 single point (8 atoms, 256 k-points, spin-polarised, light settings): 67 s on 4 vCPUs (Intel Xeon)"}, {"method": "r²SCAN+rVV10", "program": "our DFT code", "qualified_as": {"magnetic order": "undecided", "net spin moment": "in its own antiferromagnetic order"}, "values": {"magnetic order": "antiferromagnetic", "net spin moment": 0.0, "spin moment of Ti": 0.69}, "vCPU_hours": 2.4, "longest_run": "Our DFT code, r²SCAN+rVV10 single point (16 atoms, 880 k-points, spin-polarised): 90 s on 16 vCPUs (AMD EPYC)"}, {"method": "r²SCAN-L", "program": "VASP 6.6.1", "values": {"magnetic order": "none", "net spin moment": 0.0, "spin moment of Ti": 0.0}}, {"method": "SCAN", "program": "VASP 6.6.1", "qualified_as": {"magnetic order": "undecided", "net spin moment": "in its own antiferromagnetic order"}, "values": {"magnetic order": "antiferromagnetic", "net spin moment": 0.0, "spin moment of Ti": 0.37}}], "hybrid functionals": [{"method": "B3LYP", "program": "our DFT code", "qualified_as": {"magnetic order": "undecided", "net spin moment": "in its own antiferromagnetic order"}, "notes": ["In a magnetic alloy or element, B3LYP has several states of the d orbitals, and one of lower symmetry may lie below this one. In our tests in HSE06 one did in four of eight such metals, by 0.04 to 0.21 eV per atom. Opposed spins can themselves lower the symmetry and reach such a state, so the difference between the two orders may be off by as much."], "values": {"magnetic order": "antiferromagnetic", "net spin moment": 0.0, "spin moment of Ti": 0.86}, "vCPU_hours": 62, "H100_GPU_hours": 0.0033, "longest_run": "Our DFT code, B3LYP single point (8 atoms, 216 k-points, spin-polarised): 81 min on 16 vCPUs (Intel Xeon)"}, {"method": "HSE06", "program": "our DFT code", "qualified_as": {"magnetic order": "undecided"}, "notes": ["In a magnetic alloy or element, HSE06 has several states of the d orbitals, and one of lower symmetry may lie below this one. In our tests in HSE06 one did in four of eight such metals, by 0.04 to 0.21 eV per atom. Opposed spins can themselves lower the symmetry and reach such a state, so the difference between the two orders may be off by as much."], "values": {"magnetic order": "ferromagnetic", "net spin moment": 1.29, "spin moment of Ti": 0.95}, "vCPU_hours": 14, "H100_GPU_hours": 0.0033, "longest_run": "Our DFT code, HSE06 single point (4 atoms, 432 k-points, spin-polarised): 11 min on 16 vCPUs (AMD EPYC)"}, {"method": "HSE06", "program": "VASP 6.6.1", "qualified_as": {"magnetic order": "its energy against the other sort of order wasn't established", "net spin moment": "in its own antiferromagnetic order"}, "values": {"magnetic order": "antiferromagnetic", "net spin moment": 0.0, "spin moment of Ti": 0.6}}, {"method": "HSE06+D3", "program": "our DFT code", "qualified_as": {"magnetic order": "undecided", "net spin moment": "in its own antiferromagnetic order"}, "notes": ["In a magnetic alloy or element, HSE06+D3 has several states of the d orbitals, and one of lower symmetry may lie below this one. In our tests in HSE06 one did in four of eight such metals, by 0.04 to 0.21 eV per atom. Opposed spins can themselves lower the symmetry and reach such a state, so the difference between the two orders may be off by as much."], "values": {"magnetic order": "antiferromagnetic", "net spin moment": 0.0, "spin moment of Ti": 0.8}, "vCPU_hours": 13, "longest_run": "Our DFT code, HSE06+D3 relaxation (8 atoms, 216 k-points, spin-polarised, 6 steps): 15 min on 16 vCPUs (AMD EPYC)"}, {"method": "HSEsol", "program": "our DFT code", "qualified_as": {"magnetic order": "undecided"}, "notes": ["In a magnetic alloy or element, HSEsol has several states of the d orbitals, and one of lower symmetry may lie below this one. In our tests in HSE06 one did in four of eight such metals, by 0.04 to 0.21 eV per atom. Opposed spins can themselves lower the symmetry and reach such a state, so the difference between the two orders may be off by as much."], "values": {"magnetic order": "ferromagnetic", "net spin moment": 1.17, "spin moment of Ti": 0.86}, "vCPU_hours": 15, "H100_GPU_hours": 0.0033, "longest_run": "Our DFT code, HSEsol relaxation (8 atoms, 216 k-points, spin-polarised, 6 steps): 12 min on 16 vCPUs (AMD EPYC)"}, {"method": "PBE0", "program": "our DFT code", "qualified_as": {"magnetic order": "undecided"}, "notes": ["In a magnetic alloy or element, PBE0 has several states of the d orbitals, and one of lower symmetry may lie below this one. In our tests in HSE06 one did in four of eight such metals, by 0.04 to 0.21 eV per atom. Opposed spins can themselves lower the symmetry and reach such a state, so the difference between the two orders may be off by as much."], "values": {"magnetic order": "ferromagnetic", "net spin moment": 1.37, "spin moment of Ti": 1.0}, "vCPU_hours": 32, "H100_GPU_hours": 0.0033, "longest_run": "Our DFT code, PBE0 relaxation (8 atoms, 216 k-points, spin-polarised, 6 steps): 24 min on 16 vCPUs (AMD EPYC)"}, {"method": "r²SCAN0", "program": "our DFT code", "qualified_as": {"magnetic order": "undecided"}, "notes": ["In a magnetic alloy or element, r²SCAN0 has several states of the d orbitals, and one of lower symmetry may lie below this one. In our tests in HSE06 one did in four of eight such metals, by 0.04 to 0.21 eV per atom. Opposed spins can themselves lower the symmetry and reach such a state, so the difference between the two orders may be off by as much."], "values": {"magnetic order": "ferromagnetic", "net spin moment": 1.37, "spin moment of Ti": 1.01}, "vCPU_hours": 23, "H100_GPU_hours": 0.0033, "longest_run": "Our DFT code, r²SCAN0 relaxation (8 atoms, 216 k-points, spin-polarised, 7 steps): 19 min on 16 vCPUs (AMD EPYC)"}, {"method": "r²SCANh", "program": "our DFT code", "qualified_as": {"magnetic order": "undecided", "net spin moment": "in its own antiferromagnetic order"}, "notes": ["In a magnetic alloy or element, r²SCANh has several states of the d orbitals, and one of lower symmetry may lie below this one. In our tests in HSE06 one did in four of eight such metals, by 0.04 to 0.21 eV per atom. Opposed spins can themselves lower the symmetry and reach such a state, so the difference between the two orders may be off by as much."], "values": {"magnetic order": "antiferromagnetic", "net spin moment": 0.0, "spin moment of Ti": 0.82}, "vCPU_hours": 11, "H100_GPU_hours": 0.0033, "longest_run": "Our DFT code, r²SCANh relaxation (8 atoms, 216 k-points, spin-polarised, 5 steps): 11 min on 16 vCPUs (Intel Xeon)"}]}}